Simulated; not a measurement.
{"formula": "Ni2Pd", "space_group": "Fd-3m", "property": "magnetocrystalline anisotropy and orbital moments", "method": {"name": "r²SCAN with spin–orbit coupling, by second variation with a local stand-in for r²SCAN's exchange–correlation kernel in the spins' response", "program": "dft", "known_error": "We haven't tested its orbital moments against measurements."}, "notes": ["Orbital moments are means over a site's atoms, within atomic spheres, in second variation, and positive where parallel to the atom's spin.", "The finest k-mesh has 512 points, with 52 empty bands and a smearing of 0.1 eV.", "The remaining notes are on the crystal's structure and ground state.", "r²SCAN can give a metal moments that are too large, or that the real one lacks, and can choose the wrong order."], "caution": "The crystal's structure or ground state is in some doubt; see the notes after the results.", "values": {"anisotropy_constant_MJ_per_m3": null, "spin_magnetisation_T": 0.53, "orbital_moments_μB": {"spins along a": {"Ni": 0.063, "Pd": 0.03}}}, "structure": {"origin_choice": 2, "cell": {"a": 6.624}, "sites": [["Ni", "16c", 0, 0, 0], ["Pd", "8b", 0.375, 0.375, 0.375]], "relaxed_in": "r²SCAN", "starting_structure": "a calculated one from the Alexandria database"}, "ground_state": {"method": "r²SCAN", "program": "dft", "energy_above_hull_meV_per_atom": 81, "magnetic_order": "ferromagnetic"}, "notes_on_the_results": {"notes": ["Spin–orbit coupling is added to the collinear state by second variation. In r²SCAN the spin moments within atomic spheres are Ni 0.81, Pd 0.17 μB.", "The crystal and its order are cubic, so to second order in the coupling no direction is favoured. The fourth-order constant that is left isn't calculated. In a metal it is usually some hundredths of a MJ/m³, but can be much more where an atom has a large orbital moment.", "The remaining notes are on the crystal's structure and ground state.", "Another structure of this formula, one from Alexandria in space group I4/mmm, lies 34 meV per atom below the crystal."]}, "run_times": {"this_property": ["r²SCAN single point with force-theorem magnetic anisotropy (6 atoms, 8×8×8 k-mesh, spin-polarised): 30 s on 4 vCPUs (AMD EPYC)."]}}